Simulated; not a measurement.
{"formula": "La2ScPt4Zn3", "space_group": "P-4m2", "property": "plasma frequency and Fermi velocity", "method": {"name": "r²SCAN", "program": "The DFT code and BoltzTraP2 26.3.1", "known_error": "In our tests on 28 metals, its plasma frequencies missed the measured ones by 13% in the median and were mostly too high, most of all in the magnets Fe and FeSn, at 1.7 and 2.6 times the measured."}, "notes": ["BoltzTraP2 interpolated the bands from 654 irreducible k-points. The sums over the Fermi surface are at 300 K, without spin–orbit coupling. The plasma frequency is Drude's, unscreened. All electrons are taken to have one mean free path λ, which isn't calculated. Correlations that make electrons heavier are left out."], "values": {"plasma_frequency_eV": 3.55, "rms_fermi_velocity_1e5_m_per_s": 4.42, "resistivity_times_mean_free_path_1e-16_ohm_m2": 18.5, "lowest_plasma_frequency_eV": 2.87, "highest_plasma_frequency_eV": 3.84, "resistivity_times_mean_free_path_along_best_axis_1e-16_ohm_m2": 15.4, "resistivity_times_mean_free_path_along_worst_axis_1e-16_ohm_m2": 31.4}, "structure": {"cell": {"a": 4.189, "c": 11.337}, "sites": [["La", "2g", 0, 0.5, 0.2686], ["Sc", "1a", 0, 0, 0], ["Pt", "1c", 0.5, 0.5, 0.5], ["Pt", "1d", 0, 0, 0.5], ["Pt", "2g", 0, 0.5, 0.851], ["Zn", "1b", 0.5, 0.5, 0], ["Zn", "2g", 0, 0.5, 0.6258]], "relaxed_in": "r²SCAN", "starting_structure": "a calculated one from the Alexandria database"}, "ground_state": {"method": "r²SCAN", "program": "dft", "energy_above_hull_meV_per_atom": 71, "magnetic_order": "none"}, "notes_on_the_results": {"notes": ["The plasma frequency is 3.84 eV in the ab plane and 2.87 along c, with a root mean square of 3.55. On their own k-mesh, these sums have 0.49 states per eV and atom at the Fermi level.", "The resistivity times λ is 15.4 × 10⁻¹⁶ Ω m² in the ab plane and 31.4 along c, with a harmonic mean of 18.5."]}, "run_times": {"this_property": ["r²SCAN single point with band energies (10 atoms, 256 k-points, bands at 50 k-points): 24 s on 4 vCPUs (Intel Xeon).", "r²SCAN single point with band energies, 6 runs (10 atoms, 256 k-points): from 18 s (bands at 105 k-points) to 86 s (bands at 654 k-points) on 16 vCPUs (Intel Xeon), summing to 4.7 min.", "BoltzTraP2, band interpolation and Boltzmann transport, 4 runs (10 atoms): from 5 s (8 bands, 50 irreducible k-points) to 13 s (9 bands, 654 irreducible k-points) on 4 vCPUs (AMD EPYC), summing to 32 s.", "Together these used 78 vCPU-minutes."]}}